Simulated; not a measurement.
{"formula": "K3Tl3OsO8", "space_group": "C2/m", "property": "magnetic ground state among collinear orders", "method": {"name": "r²SCAN", "program": "dft", "known_error": "On insulators without a U in our tests, it told rightly whether a magnet has a net moment or is an antiferromagnet in 124 of 135, missed measured ordered moments by 0.4 μB on average, and gave an order to 9 of 22 that really have none. Its competing phases and elements may have used any of our builds. Put on one zero, their energies agreed within 0.13 meV per atom in nine of ten, but about one magnetic run in fifty ended in another state."}, "notes": ["The moments are spins alone, and a site's is that within a sphere whose radius is about 0.4 of its atom's shortest bond. That holds only a third to three quarters of a 4d or 5d ion's spin.", "A label such as Tl1 counts that element's sites, in the structure's order.", "The values with spin–orbit coupling rest on a further run, with no atom moved and the spins started along c. All the others leave it out.", "With spin–orbit coupling a gap in r²SCAN is usually too narrow, so it needn't be nearer the real one than the gap without.", "The magnetic orders were compared without spin–orbit coupling, which is strong on Os, and can change which is lowest."], "caution": "Some of these results are doubtful; see the notes after them.", "structure": {"cell": {"a": 12.818, "b": 6.978, "c": 11.818, "beta": 106.36}, "sites": [["K", "2a", 0, 0, 0], ["K", "2d", 0, 0.5, 0.5], ["K", "8j", 0.0009, 0.2493, 0.2588], ["Tl", "4e", 0.25, 0.25, 0], ["Tl", "4f", 0.25, 0.25, 0.5], ["Tl", "4i", 0.2444, 0, 0.7451], ["Os", "4i", 0.2487, 0, 0.2548], ["O", "4i", 0.1444, 0, 0.8594], ["O", "4i", 0.1626, 0, 0.3743], ["O", "4i", 0.3402, 0, 0.1553], ["O", "4i", 0.3422, 0, 0.6224], ["O", "8j", 0.1619, 0.1983, 0.1624], ["O", "8j", 0.1635, 0.2934, 0.6417]], "relaxed_in": "r²SCAN", "starting_structure": "a calculated one from the Alexandria database"}, "values": {"magnetic_order": "antiferromagnetic", "kind_of_order_is_decided_in_this_method": false, "net_moment_μB_per_formula_unit": 0.0, "site_moments_μB": {"Tl1": [0.05, -0.05], "Os": [0.9, -0.9], "O4": [0.06, -0.06], "O5": [0.06, -0.06], "O3": [0.06, -0.06]}, "with_spin_orbit": {"sizes_of_spin_moments_μB": {"Os": 0.86}}, "without_it_on_the_same_k_points": {"sizes_of_spin_moments_μB": {"Os": 0.91}}, "list_of_orders_from_another_structure_or_filling": [{"order": "spins opposed in none of the Os–Os pairs at 6.84 Å and all at 7.30 Å", "energy_meV_per_magnetic_atom": -0.6}, {"order": "parallel spins", "energy_meV_per_magnetic_atom": 0}, {"order": "the ground state's order (spins opposed in 1/3 of the Os–Os pairs at 6.84 Å and 1/6 at 7.30 Å)", "energy_meV_per_magnetic_atom": 19.0}, {"order": "spins opposed in 2/3 of the Os–Os pairs at 6.84 Å and 1/3 at 7.30 Å", "energy_meV_per_magnetic_atom": 84}]}, "ground_state": {"method": "r²SCAN", "program": "dft", "energy_above_hull_meV_per_atom": 51}, "notes_on_the_results": {"notes": ["By their coarse meshes of k-points, the list's energies can be several meV off.", "The runs in the list of orders had another structure, spin state or filling of the orbitals than the ground state, so their energies don't measure the coupling of its spins.", "The crystal's relaxation began in space group R-3m with 15 atoms in the primitive cell, and didn't keep that symmetry.", "The magnetic order is undecided, since the orders that were compared may have ended in different structures or states. The values are for the one that ends lowest. Spins are opposed in all of the Os–Os pairs at 6.76 Å and in none at 6.97 Å. The spins form (001) layers 5.6 to 5.8 Å apart, two up and two down. With its spins parallel, the net moment is 2.00 μB per formula unit, which counts the spin outside the spheres too.", "This is the lowest state found from eight collinear starts. The list's distances and energies, per Os, are from rougher runs with fewer k-points, on the structure to which parallel spins first relaxed. With the two compared states relaxed and with the full k-points, this state lies 16.1 meV per Os below parallel spins. The order that is lowest in the list ends 120 meV per Os above this one. It seems to lack the change of structure that this one has. So that difference may be no coupling of the spins, and the pattern of the opposed spins is in doubt. The list leaves out further states, from +98 up.", "This order ends lower than in the list, after a relaxation that strains the crystal by up to 1.9% and shifts atoms by up to 0.28 Å.", "Parallel spins gain 103 meV per Os on leaving the crystal's symmetry, under which the electrons share a degenerate level's orbitals equally. That comes from filling some of those orbitals rather than others, together with the distortion, and mostly from the filling if the atoms hardly move. The comparison of the orders allows for it.", "The spins lie far apart for so large a coupling. So the final difference probably comes from a distortion or a state that only one of the orders reached.", "The ground state's band edges weren't searched for again with spin–orbit coupling, so its gap with that may be too wide.", "Without a U, the gap in r²SCAN of a compound with moments on an open d shell can be several times too narrow."]}}